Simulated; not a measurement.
{"formula": "PdGa5", "space_group": "P2_1/m", "property": "relaxed structure and formation energy", "method": {"name": "r²SCAN", "program": "dft", "known_error": "On alloys and other crystals with few anions or none in our tests, it missed measured formation enthalpies by 0.05 eV per atom and volumes by 1.5% on average. Its competing phases and elements may have used any of our builds. Put on one zero, their energies agreed within 0.13 meV per atom in nine of ten, but about one magnetic run in fifty ended in another state."}, "notes": ["A learned potential took the relaxation's first steps, and DFT finished it. No distortion of lower symmetry was looked for, except any that an order of spins or orbitals brings, so the crystal may be unstable against one.", "The hull is built from a list of measured and predicted phases of these elements, in the same method. Most of those were relaxed by a learned potential and then loosely by DFT, which in a few left the potential's cell as it was.", "In our tests the cohesive energies of 22 transition metals missed by 0.4 eV per atom on average, and a compound carries its elements' errors in proportion.", "The states at the Fermi level are averaged over about 0.1 eV.", "A label such as Ga1 counts that element's sites, in the structure's order.", "The formation energy is relative to fcc Pd (ferromagnetic in r²SCAN, unlike the real metal; the moments lower that metal by about 10 meV per Pd atom) and α-Ga."], "structure": {"cell": {"a": 3.992, "b": 12.288, "c": 4.774, "beta": 114.55}, "sites": [["Pd", "2e", 0.135, 0.25, 0.2752], ["Ga", "2e", 0.8437, 0.25, 0.6928], ["Ga", "4f", 0.2775, 0.0665, 0.5565], ["Ga", "4f", 0.4394, 0.6201, 0.8757]], "relaxed_in": "r²SCAN", "before_relaxation": {"source": "a calculated one from the Alexandria database", "space_group": "P2_1/m", "cell": {"a": 4.009, "b": 12.609, "c": 4.809, "beta": 113.85}, "sites": [["Pd", "2e", 0.1313, 0.25, 0.2884], ["Ga", "2e", 0.8372, 0.25, 0.7045], ["Ga", "4f", 0.2748, 0.0661, 0.5577], ["Ga", "4f", 0.4465, 0.6217, 0.8765]]}}, "values": {"formation_energy_eV_per_atom": -0.199, "energy_above_hull_meV_per_atom": 33, "cohesive_energy_eV_per_atom": 3.25, "band_gap_eV": 0.0, "states_at_fermi_level_per_eV_per_atom": 0.21, "unenhanced_sommerfeld_coefficient_mJ_per_K2_per_mol_of_atoms": 0.5, "density_g_per_cm3": 7.09, "volume_Å3_per_atom": 17.75, "magnetic_order": "none", "dimensions_of_bonding": 3, "is_polar": false, "nearest_neighbours_Å": {"Pd–Ga": 2.53, "Ga–Ga": 2.55}, "neighbours": {"Pd": "9 Ga at 2.53 to 2.70 Å [tricapped trigonal prism]", "Ga1": "3 Pd (1 at 2.53, 1 at 2.69 and 1 at 2.70 Å) and 10 Ga at 2.94 to 3.18 Å", "Ga2": "8 Ga at 2.55 to 3.07 Å and 1 Pd at 2.56 Å", "Ga3": "9 Ga at 2.55 to 3.19 Å and 2 Pd at 2.64 Å"}, "shortest_distances_of_other_pairs_Å": {"Pd–Pd": 3.99}, "lowest_mixture_of_other_formulas": [{"formula": "Pd3Ga7", "space_group": "Im-3m", "share_of_atoms": 0.556, "formation_energy_eV_per_atom": -0.418, "structure_is_from": "the Materials Project"}, {"formula": "Ga", "share_of_atoms": 0.444}], "energy_above_that_mixture_meV_per_atom": 33}, "measured": ["Measured on PdGa5 (I4/mcm): band gap 0 eV (a metal, no gap).", "Measured on Ga5Pd (I4/mcm): volume 17.33 Å³/atom (diffraction)."], "notes_on_the_results": {"notes": ["The crystal's structure is within 0.1 Å of space group Cmcm.", "Another structure of this formula, a measured one (COD 1522867) in space group I4/mcm, lies 20 meV per atom below the crystal. That structure has a formation energy of −0.220 eV per atom and 17.1 Å³ per atom, and is listed with 12 atoms in its primitive cell. On its own mesh of k-points, that structure's gap is zero in r²SCAN.", "No moments survive from a start with parallel spins."]}, "run_times": {"relaxation_and_ground_state": ["The learned potential PET-MAD, first guess at the structure, which DFT may not use (12 atoms): 13 s on 4 vCPUs (AMD EPYC).", "r²SCAN single point, 2 runs (12 atoms): 18 s (160 k-points, light settings) and 20 s (40 k-points, spin-polarised) on 4 vCPUs (AMD EPYC).", "r²SCAN single point (12 atoms, 160 k-points, spin-polarised, light settings): 9 s on 16 vCPUs (AMD EPYC).", "r²SCAN relaxation, 2 runs (12 atoms): 19 s (210 k-points, 9 steps) and 30 s (408 k-points, 7 steps) on 16 vCPUs (AMD EPYC).", "r²SCAN single point with band energies (12 atoms, 240 k-points, bands at 342 k-points): 16 s on 16 vCPUs (AMD EPYC).", "Together these used 23 vCPU-minutes."]}}